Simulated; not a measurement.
{"fragment": "Ti(HCl)(NH2)CpCl2", "formula": "TiC5H8NCl3", "abbreviations": {"Cp": "cyclopentadienyl, C5H5"}, "face": "TiN(100)", "about": "Part of a network of reactions for the thermal atomic layer deposition of TiN on itself. The slab was cut from the crystal at rev-vdW-DF2's lattice (a = 4.230 Å), and is 6.4 Å thick, with its lowest 50% of atoms held and N and Ti outermost. In rev-vdW-DF2 it had the lowest surface energy of 6 endings with the film's own formula, of 6 low-index faces that aren't polar, each in its smallest cell. In rev-vdW-DF2's tests of this slab with Cl, CO and an adatom, a finer k-mesh than the energies' moved an energy of adsorption by up to 0.03 eV (1.4%), a wider cell (where the site was the same) by 0.010 eV (0.5%), and more held layers by 0.12 eV (6.2%), where the percentages are of those energies' mean size. Its low work function can bring the program's warning of density in the vacuum, but 7.5 Å more vacuum moved the energies of NH₃, NH₂ and Br by under 0.001 eV (0.1% of their binding). Vibrations are taken on a rigid slab, so by the reduced mass the stretch of a bond to one of its N, other than H's, can be a quarter or more too low.", "method": "Plane-wave PAW DFT. rev-vdW-DF2 made the structures and vibrations, from starts that learned potentials proposed, and r²SCAN+rVV10, optB88-vdW and RPBE are single points on those structures. optB88-vdW is close kin to rev-vdW-DF2, so their agreement shows little, and RPBE has no dispersion, so it binds large fragments too weakly. A star marks what is adsorbed. Each fragment is alone in its cell on a clean face, where a film that grows is crowded and rough. Energies are electronic, with no zero-point energy unless they say so. The slab is Ti60N60, with its lowest 60 atoms held, in a cell of 1.34 nm² by 25 Å, with a dipole correction. Its k-mesh is 2×2 shifted for structures and 2×2 shifted for energies, which are extrapolated from a Gaussian smearing of 0.2 eV. Each energy had a search for lower electronic states. rev-vdW-DF2's also tested for a magnet, and the other methods have spin only where it found one. Free molecules and solids were relaxed in rev-vdW-DF2 too, in cells and meshes of their own, and each method has one cutoff for them and the slab. Atoms count as bonded within 1.22 times the sum of their covalent radii plus 0.1 Å, and hollows of different stacking aren't told apart. Wavenumbers are with the slab held still, so by the reduced mass the stretch of a bond to one of its atoms is too low, by up to about half where that atom is much the lighter.", "search": "The learned potential PET-MAD relaxed 112 starts, which were made by docking it at random sites. Another learned potential relaxed 144 more starts. DFT relaxed 3 of the proposed structures. Its state came from none of those searches' starts, but from a second search or a saddle's descent.", "known_errors": ["Against 9 binding energies of H, O and small molecules on Ru, Rh and Ir, derived from measurements, the mean absolute error was 0.33 eV (29% of the mean size) in rev-vdW-DF2, 0.49 (43%) in r²SCAN+rVV10, 0.33 (29%) in optB88-vdW and 0.29 (25%) in RPBE. In rev-vdW-DF2, all of them were too strong. RPBE's error is mostly that of NH₃ and two alkanes, which it binds too weakly or not at all. In rev-vdW-DF2, 7 differences between them of over 0.2 eV (0.61 on average) were 25% off, and 100% had the right sign. So rev-vdW-DF2 missed our pass mark (0.2 eV and 25%, with differences under 50% off and 85% right in sign). Trends between faces are barely tested. No measured case had a halogen, a precursor or a large ligand, or was on Mo or a compound.", "In all 26 whole reactions that were checked against tabulated enthalpies (of metal halides, carbonyls and RuO₄), all four methods put the way from the gaseous precursor to the film too far uphill, by a mean 1.6 to 1.9 eV a molecule (47% to 57% of the mean size). Their spread doesn't show this error, and how it's shared among the steps is unknown.", "A random 75 early fragments were searched again, about three times as hard and from another seed. In rev-vdW-DF2 that found a state over 0.1 eV lower (3% of a mean formation energy) in 6 of them, by at most 0.8 eV. The larger ones among them had had about 50 to 65 starts on PET-MAD, where later ones have 112."], "first_starts_that_became_something_else_on_PET-MAD": {"Ti(NH2)CpCl2* + HCl*": 61, "Ti(NH2)CpCl3* + H*": 28, "Ti(NH2)CpCl2* + Cl* + H*": 13, "Ti(NH3)CpCl3*": 5, "others": 5}, "formation_energy_eV": {"reaction": "Ti(solid) + 5 CH4(g) + 3 HCl(g) + NH3(g) → Ti(HCl)(NH2)CpCl2* + 9 H2(g)", "r²SCAN+rVV10": -0.63, "optB88-vdW": -1.08, "RPBE": 2.66, "signs": "differ, but only by RPBE's"}, "in_rev-vdW-DF2": {"bonded": "Ti to 1 N and 4 Ti; C to 1 Ti; H to 1 Ti; Cl to 1 Ti (×2); N to 1 Ti", "bonds_to_the_slab_Å": {"Ti1–N(s)": [2.0], "Ti1–Ti(s)": [2.97, 2.97, 3.05, 3.09], "C8–Ti(s)": [2.58], "H9–Ti(s)": [1.99], "Cl14–Ti(s)": [2.46], "Cl15–Ti(s)": [2.49], "N16–Ti(s)": [2.13]}, "own_bonds_Å": {"C2–C4": 1.45, "C4–C6": 1.37, "Ti1–C8": 2.4, "C6–C8": 1.47, "C2–C10": 1.39, "C8–C10": 1.47, "Ti1–Cl12": 2.73, "Cl12–H13": 1.36, "Ti1–Cl14": 2.46, "Ti1–Cl15": 2.43, "Ti1–N16": 2.08}, "bader_charge_e": -0.81, "bader_charges_e": {"Ti1": 1.73, "C2": -0.11, "C4": -0.05, "C6": -0.08, "C8": -0.39, "C10": -0.07, "Cl12": -0.41, "Cl14": -0.66, "Cl15": -0.68, "N16": -1.25}, "work_function_eV": {"clean": 3.18, "with_it": 3.81}, "d_band_centre_of_the_bonded_atoms_when_clean_eV": 0.79, "largest_move_of_a_slab_atom_Å": 0.21, "wavenumbers_cm-1": "48 55 69 95 99 109 117 139 146 158 168 196 203 218 242 244 263 275 317 392 442 497 514 564 606 636 675 694 707 771 802 814 880 885 895 943 1021 1053 1081 1137 1179 1269 1369 1412 1473 1489 1975 2718 3084 3106 3123 3140 3360 3441", "poses_and_their_eV_above_it_on_the_structures_mesh": [["Ti to 1 N and 4 Ti; C to 1 Ti; H to 1 Ti; Cl to 1 Ti (×2); N to 1 Ti", 0.0], ["Cl to 1 Ti (×3); N to 1 Ti", 0.05]], "structure_Å": "Ti1 0.00 0.00 2.10; C2 2.45 -1.69 4.76; H3 2.43 -2.19 5.73; C4 3.27 -0.55 4.43; H5 3.91 -0.01 5.12; C6 3.07 -0.25 3.10; H7 3.56 0.56 2.55; C8 2.07 -1.16 2.53; H9 2.49 -1.77 1.70; C10 1.77 -2.09 3.62; H11 1.11 -2.95 3.53; Cl12 -0.07 0.26 4.81; H13 0.90 -0.69 4.90; Cl14 -2.08 1.26 2.45; Cl15 -1.30 -2.02 2.48; N16 0.96 1.84 2.16; H17 0.36 2.57 2.57; H18 1.84 1.83 2.67; Ti(s) 1.03 1.87 0.03; Ti(s) 1.76 -1.10 -0.03; Ti(s) -1.95 1.13 -0.01; Ti(s) -1.20 -1.85 0.00; N(s) -0.09 0.00 0.10"}, "doubts": ["Some of these results are doubtful; see the notes after them."], "notes_on_the_results": {"doubts": ["In DFT 1 of its 3 starts didn't stay whole, and the lowest of those became Ti(NH2)CpCl3* + H*, so this minimum may be a high and short-lived one, whose energy is no guide to how strongly the face binds it."]}, "run_times": ["a search for a fragment's poses with the learned potential PET-MAD (138 atoms): 976 s on 16 vCPUs (Intel Xeon).", "relaxations with a learned potential, and not DFT (138 atoms): 44 s on one shared H100.", "rev-vdW-DF2 relaxation of a slab, 4 runs (120 to 138 atoms): 53 to 3,490 s each on 16 vCPUs (AMD EPYC, Intel Xeon).", "rev-vdW-DF2 single point on a slab, with a search for lower electronic states, 4 runs (120 to 138 atoms): 85 to 949 s each on 16 vCPUs (AMD EPYC, Intel Xeon).", "r²SCAN+rVV10 single point on a slab, with a search for lower electronic states, 2 runs (120 to 138 atoms): 180 to 297 s each on 16 vCPUs (AMD EPYC, Intel Xeon).", "optB88-vdW single point on a slab, with a search for lower electronic states, 2 runs (120 to 138 atoms): 63 to 107 s each on 16 vCPUs (AMD EPYC, Intel Xeon).", "RPBE single point on a slab, with a search for lower electronic states, 2 runs (120 to 138 atoms): 45 to 48 s each on 16 vCPUs (Intel Xeon).", "rev-vdW-DF2 force constants of an adsorbate by finite differences in the DFT code, 3 runs (138 atoms): 1,214 to 2,179 s each on 16 vCPUs (AMD EPYC, Intel Xeon)."]}